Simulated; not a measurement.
{"formula": "Zn3As2", "space_group": "P4_2/nmc", "property": "relaxed structure and ground state", "method": {"name": "r²SCAN+rVV10", "program": "dft", "in_general": "The crystal is relaxed with density functional theory in a plane-wave PAW code, using r²SCAN+rVV10, with spin. That is r²SCAN, a meta-GGA functional, with the nonlocal rVV10 term for dispersion forces. DFT starts from a learned potential's guess (PET-MAD or PET-OMat) where that lies near the starting structure, and from the starting structure too where the guess goes far. A few collinear magnetic orders are tried wherever a moment survives, and the relaxation keeps the starting symmetry unless such an order lowers it. All this is at 0 K, for perfectly ordered crystals, without zero-point energy, spin–orbit coupling or a Hubbard U."}, "values": {"volume_Å3_per_atom": 20.0, "density_g_per_cm3": 5.74, "formation_energy_eV_per_atom": -0.198, "cohesive_energy_eV_per_atom": 2.43, "band_gap_eV": 0.22, "least_direct_gap_eV": 0.22, "magnetic_order": "none"}, "structure": {"origin_choice": 2, "cell": {"a": 8.279, "c": 11.672}, "sites": [["Zn", "8g", 0.25, 0.0287, 0.1362], ["Zn", "8g", 0.25, 0.5023, 0.3937], ["Zn", "8g", 0.25, 0.5272, 0.8625], ["As", "4c", 0.75, 0.25, 0.0009], ["As", "4d", 0.25, 0.25, 0.4965], ["As", "8f", 0.0007, 0.9993, 0.25]], "relaxed_in": "r²SCAN+rVV10", "starting_structure": "a calculated one from the Materials Project", "before_relaxation": {"space_group": "P4_2/nmc", "origin_choice": 2, "cell": {"a": 8.327, "c": 11.736}, "sites": [["Zn", "8g", 0.25, 0.0304, 0.1362], ["Zn", "8g", 0.25, 0.5032, 0.3962], ["Zn", "8g", 0.25, 0.528, 0.8601], ["As", "4c", 0.75, 0.25, 0.0033], ["As", "4d", 0.25, 0.25, 0.4963], ["As", "8f", 0.0023, 0.9977, 0.25]]}}, "notes_on_the_results": {"notes": ["Relaxed Zn₃As₂: space group P4_2/nmc, 40 atoms in the primitive cell, 20.00 Å³ per atom, 5.74 g/cm³", "Neighbours: Zn1 has 4 As (1 at 2.45, 2 at 2.47 and 1 at 2.81 Å) and 3 Zn (1 at 3.02 and 2 at 3.11 Å) [ZnAs₄ tetrahedron, uneven bonds, angles 103 to 116°]. Zn2 has 4 As (1 at 2.40, 1 at 2.41 and 2 at 2.66 Å) and 5 Zn (1 at 3.02, 2 at 3.11 and 2 at 3.12 Å) [ZnAs₄ tetrahedron, uneven bonds, angles 102 to 119°]. Zn3 has 4 As (1 at 2.44, 2 at 2.47 and 1 at 2.78 Å) and 2 Zn at 3.12 Å [ZnAs₄ tetrahedron, uneven bonds, angles 103 to 115°]. As1 has 6 Zn (2 at 2.40, 2 at 2.44 and 2 at 2.81 Å). As2 has 6 Zn (2 at 2.41, 2 at 2.45 and 2 at 2.78 Å). As3 has 6 Zn (4 at 2.47 and 2 at 2.66 Å).", "Formation energy: −0.198 eV per atom, from hcp Zn (space group P6_3/mmc) and grey As (space group R-3m).", "Magnetism: no moments survive from a start with parallel spins.", "Band gap (r²SCAN+rVV10): 0.22 eV, direct, at Γ."]}, "run_times": {"this_calculation": ["The learned potential PET-MAD, first guess at the structure, which DFT may not use (40 atoms): 9 s on 4 vCPUs (AMD EPYC).", "r²SCAN+rVV10 single point, 4 runs (40 atoms): from 9 s (3×3×3 k-mesh, light settings) to 38 s (18 k-points, spin-polarised) on 16 vCPUs (AMD EPYC), summing to 90 s.", "r²SCAN+rVV10 relaxation (40 atoms, 36 k-points, 6 steps): 1.8 min on 16 vCPUs (AMD EPYC).", "r²SCAN+rVV10 single point with band energies, 2 runs (40 atoms, 36 k-points): 42 s (bands at 4 k-points) and 46 s (bands at 42 k-points) on 16 vCPUs.", "Together these used 76 vCPU-minutes."]}}